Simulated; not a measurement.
{"material": "amorphous SiO₂/largely crystalline HfO₂ with an oxide layer of 50% Ca and 50% La, at 3.6×10¹⁴ cations/cm²", "family": "thinner and thicker dipole layers between amorphous silica and largely crystalline hafnia", "design": {"dopant": "Ca", "codopant": "La", "share": 50, "cations": 4}, "added_cations_1e14_per_cm2": {"Ca": 1.81, "La": 1.81}, "method": "Learned potentials made this structure. NEP89 quenched the two films, and PET-MAD relaxed them, and then, with every mass set to 25 u, melted the middle of the stack at 5000 K, held it at 3200 K for 4.5 ps, cooled it to 1400 K in 9 ps and then to 100 K, and relaxed it. r²SCAN at 500 eV (PAW, Γ point, dipole correction) then relaxed it for up to 12 steps, towards 0.12 eV/Å. Atoms tagged 0 stayed where the potentials put them, and those tagged 2 moved as one body. The undoped stacks' and crystalline oxides' values were calculated beforehand in the DFT code, with the same PAW files. A threshold shift is the vacuum step of a blank, which is the same stack with a layer of HfO₂, less this stack's. The blank's layer has as many cations as this one. What HSE06 adds to the blank is taken from a blank with eight. No cell was tested for whether bonds still join the silica to the hafnia.", "check_against_measurements": "At this dose the method failed its check. With La, Al and Y, mean shifts from the blank were 0.165 V off, where predicting no shift gives 0.166, though the three came out in the measured order. From the stack with no layer, which wasn't the check's zero, they were 0.05 V off. The measured values were interpolated or scaled from other doses, and the other elements and quantities are unchecked at this one. No measured shift was compared for Ca. Measured with La alone, in other stacks: −55 mV for each 10¹⁴/cm² (Suarez-Segovia et al., IEEE Electron Device Letters), and −0.35 V from a cap of unknown dose (Sato et al., VLSI Symposium 2008).", "limits": "There is no silicon channel, gate metal or fixed charge, and the layer was put at the interface by hand. The potentials have no explicit long-range electrostatics. PET-MAD's energies favour large dipoles more than r²SCAN's do, so it probably exaggerates differences between layers. The slab's free faces can set its gap. The melt's height is fixed by an assumed volume for each oxide, which the added thickness mostly repeats.", "note": "This is one small glass. Its step scatters from glass to glass by 0.6 to 1.2 V, depending on the layer, so only the mean of many is a prediction. A state's shares are as the DFT code divides it among the atoms, and another division would give other shares.", "zero_of_the_shifts": "The blank only adds HfO₂ to HfO₂, which should shift nothing, yet its vacuum step lies 0.21 ± 0.05 V from that of the stack with no layer, for an unknown cause. So the zero of these shifts is unsure by about that much, and those from the blank were mostly more negative than the measured ones.", "threshold_shift_of_all_cells_V": {"mean": -0.35, "standard_error": 0.078, "cells": 127, "mean_from_the_stack_with_no_layer": -0.136}, "r2SCAN": {"vacuum_step_hafnia_less_silica_eV": -1.691, "slab_gap_eV": 3.695, "highest_filled_state_shares": {"Si": 0.04, "O": 0.94, "Hf": 0.0, "Ca": 0.02, "La": 0.0}, "lowest_empty_state_shares": {"Si": 0.0, "O": 0.39, "Hf": 0.6, "Ca": 0.0, "La": 0.01}, "threshold_shift_V": 0.623, "largest_force_left_eV_per_angstrom": 0.095, "dopants": {"Ca": {"effective_coordination_number": 4.41, "oxygen_bond_angstrom": 2.267, "share_of_its_oxygens_on_Si": 0.88, "share_of_its_oxygens_on_Hf": 0.12}, "La": {"effective_coordination_number": 4.44, "oxygen_bond_angstrom": 2.41, "share_of_its_oxygens_on_Si": 0.56, "share_of_its_oxygens_on_Hf": 0.56}}, "Si_O_Si_bridges": 40, "oxygens_on_one_Si": 16, "O_O_bonds": 0}, "structure_from_the_learned_potentials": {"cell_angstrom": [10.5, 10.5, 28.0], "elements": "Si Si Si O O Si O Si O O O O O Si O Si O Si O O O Si O O Si O O O O O Si Si Si O Si Si O Si O O O O Si O Si O O O O O Si Si O O O Si Si O O O Si O O Si O O O O O O O O Hf O O O Hf O O O O O O O O O O O Hf Hf O O O O Hf O Hf Hf Hf Hf Hf O O O O Hf O Hf O Hf Hf O O O O Hf O O Hf O Hf Hf Hf O O Hf Hf O Hf Hf O O O O Hf O O O O O O O O O Ca O La O La O O Ca O", "tags": "100000100111101010100010000011111100110000011010001111111110111101101000122212212212222111111221112121211212122211211122211221112212212111221221111111111", "positions_angstrom": [[5.546, 3.191, 11.549], [4.351, 6.326, 8.935], [2.448, 8.462, 8.086], [2.838, 4.144, 6.246], [7.627, 9.33, 5.388], [5.653, 1.527, 7.835], [5.134, 0.713, 9.119], [7.677, 0.293, 6.083], [6.146, 0.677, 6.516], [2.257, 2.617, 12.641], [8.71, 5.165, 12.277], [3.898, 6.611, 10.456], [5.354, 3.867, 13.068], [7.079, 5.138, 6.188], [7.664, 9.592, 11.404], [1.261, 4.443, 6.496], [4.092, 3.445, 10.825], [0.442, 7.311, 6.437], [4.182, 9.371, 10.927], [1.574, 8.473, 6.703], [0.241, 3.421, 5.695], [9.214, 2.897, 6.011], [10.006, 10.278, 12.134], [8.537, 1.519, 5.352], [8.112, 7.9, 6.018], [5.745, 7.101, 8.777], [7.882, 7.853, 7.639], [10.353, 6.924, 7.888], [1.446, 3.546, 10.45], [1.884, 5.979, 17.002], [0.14, 7.476, 9.422], [9.052, 10.019, 10.775], [8.206, 4.765, 10.826], [0.421, 6.064, 10.198], [7.291, 6.694, 8.628], [4.309, 4.074, 6.924], [2.885, 0.5, 15.637], [10.048, 10.059, 13.739], [3.362, 9.729, 8.434], [4.557, 2.524, 7.237], [8.149, 4.062, 5.627], [8.451, 0.153, 7.5], [8.473, 1.536, 8.369], [9.608, 8.537, 10.147], [3.84, 0.015, 9.783], [7.405, 5.312, 7.78], [1.475, 8.373, 9.374], [3.285, 7.091, 8.0], [7.002, 2.208, 8.439], [9.685, 7.836, 5.584], [5.683, 3.25, 14.534], [2.686, 2.658, 11.081], [7.959, 6.29, 10.051], [0.616, 0.718, 14.246], [3.379, 7.539, 12.86], [3.789, 9.541, 15.688], [4.24, 7.795, 11.537], [9.055, 0.849, 9.796], [0.473, 10.244, 16.665], [4.376, 4.826, 8.359], [1.231, 0.816, 15.758], [6.746, 4.04, 10.787], [4.929, 9.357, 14.595], [0.427, 4.499, 9.64], [0.984, 4.418, 8.116], [2.834, 1.151, 10.39], [5.778, 7.632, 12.094], [9.368, 2.627, 7.609], [4.588, 10.074, 17.077], [7.318, 6.586, 5.454], [1.026, 5.926, 5.858], [5.529, 4.662, 5.999], [3.972, 1.675, 17.22], [3.845, 6.425, 20.826], [6.332, 1.179, 22.585], [3.845, 9.924, 20.827], [6.756, 2.889, 18.622], [6.375, 6.425, 20.628], [1.128, 6.421, 20.649], [7.756, 4.49, 17.976], [6.331, 4.676, 22.582], [3.533, 1.171, 22.646], [7.377, 9.618, 16.759], [8.772, 8.173, 22.648], [1.087, 4.672, 22.605], [6.332, 8.182, 22.578], [9.102, 2.918, 20.833], [8.797, 2.808, 15.923], [6.229, 10.01, 18.412], [3.409, 4.834, 16.416], [4.892, 6.083, 16.752], [3.024, 3.433, 17.83], [2.749, 8.301, 15.632], [6.374, 9.932, 20.624], [2.384, 6.422, 22.228], [10.328, 7.428, 16.694], [0.805, 6.737, 18.51], [1.172, 6.958, 15.278], [10.219, 1.17, 21.128], [1.099, 9.857, 18.572], [7.625, 9.923, 22.213], [2.358, 5.291, 14.686], [1.129, 9.923, 20.647], [5.956, 2.282, 16.892], [2.412, 1.0, 18.349], [2.384, 2.921, 22.228], [7.54, 7.592, 14.345], [10.216, 4.67, 21.131], [2.161, 8.203, 18.543], [7.625, 6.423, 22.215], [2.384, 9.922, 22.229], [9.101, 9.921, 20.831], [10.171, 8.337, 19.078], [5.12, 1.237, 18.981], [6.376, 2.921, 20.625], [1.105, 2.771, 18.501], [5.357, 4.555, 18.991], [7.684, 1.115, 18.226], [7.624, 2.919, 22.214], [3.532, 8.172, 22.644], [4.963, 4.675, 21.109], [8.373, 4.808, 16.021], [6.261, 6.226, 18.267], [1.129, 2.916, 20.646], [3.847, 2.924, 20.829], [8.596, 8.302, 15.784], [7.665, 1.2, 16.002], [6.647, 4.469, 15.117], [4.962, 8.176, 21.107], [4.964, 1.174, 21.108], [5.692, 8.111, 18.862], [1.088, 8.174, 22.605], [8.771, 4.669, 22.646], [7.705, 6.721, 16.868], [10.218, 8.172, 21.13], [0.253, 4.624, 18.876], [10.454, 1.241, 19.028], [6.429, 1.783, 14.496], [1.088, 1.174, 22.605], [8.774, 1.169, 22.647], [1.136, 2.376, 16.232], [9.102, 6.422, 20.836], [3.531, 4.674, 22.643], [8.679, 10.355, 14.643], [6.013, 10.327, 12.687], [5.83, 1.658, 11.684], [5.178, 6.974, 14.241], [10.364, 8.511, 14.254], [0.781, 3.577, 13.931], [10.084, 5.395, 15.056], [4.237, 3.198, 15.4], [8.082, 7.42, 12.128], [9.378, 4.02, 9.934]]}, "structure_after_r2SCAN": {"cell_angstrom": [10.5, 10.5, 28.0], "elements": "Si Si Si O O Si O Si O O O O O Si O Si O Si O O O Si O O Si O O O O O Si Si Si O Si Si O Si O O O O Si O Si O O O O O Si Si O O O Si Si O O O Si O O Si O O O O O O O O Hf O O O Hf O O O O O O O O O O O Hf Hf O O O O Hf O Hf Hf Hf Hf Hf O O O O Hf O Hf O Hf Hf O O O O Hf O O Hf O Hf Hf Hf O O Hf Hf O Hf Hf O O O O Hf O O O O O O O O O Ca O La O La O O Ca O", "tags": "100000100111101010100010000011111100110000011010001111111110111101101000122212212212222111111221112121211212122211211122211221112212212111221221111111111", "positions_angstrom": [[5.566, 3.296, 11.45], [4.351, 6.326, 8.935], [2.448, 8.462, 8.086], [2.838, 4.144, 6.246], [7.627, 9.33, 5.388], [5.653, 1.527, 7.835], [5.153, 0.695, 9.105], [7.677, 0.293, 6.083], [6.146, 0.677, 6.516], [2.461, 2.692, 12.618], [8.75, 5.202, 12.242], [3.892, 6.649, 10.45], [5.414, 4.027, 12.935], [7.079, 5.138, 6.188], [7.785, 9.702, 11.415], [1.261, 4.443, 6.496], [4.121, 3.548, 10.707], [0.442, 7.311, 6.437], [4.156, 9.429, 10.914], [1.574, 8.473, 6.703], [0.241, 3.421, 5.695], [9.214, 2.897, 6.011], [10.198, 10.39, 11.975], [8.537, 1.519, 5.352], [8.112, 7.9, 6.018], [5.745, 7.101, 8.777], [7.882, 7.853, 7.639], [10.353, 6.924, 7.888], [1.448, 3.599, 10.516], [2.067, 6.214, 16.824], [0.148, 7.485, 9.408], [9.153, 10.08, 10.724], [8.24, 4.801, 10.795], [0.448, 6.084, 10.195], [7.291, 6.694, 8.628], [4.309, 4.074, 6.924], [3.068, 0.732, 15.44], [10.241, 10.248, 13.582], [3.362, 9.729, 8.434], [4.557, 2.524, 7.237], [8.149, 4.062, 5.627], [8.451, 0.153, 7.5], [8.473, 1.536, 8.369], [9.618, 8.556, 10.118], [3.835, 0.05, 9.757], [7.405, 5.312, 7.78], [1.479, 8.381, 9.373], [3.285, 7.091, 8.0], [7.002, 2.208, 8.439], [9.685, 7.836, 5.584], [5.83, 3.441, 14.392], [2.76, 2.722, 11.041], [8.02, 6.318, 10.018], [0.799, 0.923, 14.043], [3.442, 7.626, 12.85], [3.946, 9.77, 15.537], [4.265, 7.855, 11.498], [9.124, 0.902, 9.758], [0.667, 10.488, 16.458], [4.376, 4.826, 8.359], [1.419, 1.063, 15.546], [6.782, 4.105, 10.688], [5.089, 9.534, 14.456], [0.445, 4.52, 9.636], [0.984, 4.418, 8.116], [2.852, 1.228, 10.322], [5.831, 7.722, 11.969], [9.368, 2.627, 7.609], [4.758, 10.314, 16.902], [7.318, 6.586, 5.454], [1.026, 5.926, 5.858], [5.529, 4.662, 5.999], [4.152, 1.919, 17.036], [4.051, 6.683, 20.615], [6.538, 1.437, 22.374], [4.051, 10.183, 20.617], [6.956, 3.141, 18.412], [6.581, 6.684, 20.418], [1.334, 6.679, 20.439], [7.939, 4.736, 17.738], [6.538, 4.935, 22.372], [3.739, 1.429, 22.435], [7.574, 9.86, 16.578], [8.978, 8.431, 22.438], [1.293, 4.93, 22.395], [6.538, 8.44, 22.368], [9.308, 3.176, 20.623], [8.982, 3.068, 15.687], [6.418, 10.259, 18.203], [3.559, 5.046, 16.257], [5.042, 6.314, 16.566], [3.194, 3.668, 17.674], [2.9, 8.544, 15.502], [6.58, 10.19, 20.414], [2.59, 6.68, 22.018], [10.512, 7.649, 16.502], [0.972, 6.992, 18.299], [1.377, 7.176, 15.081], [10.426, 1.428, 20.918], [1.288, 10.108, 18.363], [7.831, 10.181, 22.002], [2.543, 5.486, 14.529], [1.335, 10.181, 20.437], [6.164, 2.5, 16.683], [2.592, 1.243, 18.153], [2.59, 3.179, 22.018], [7.72, 7.796, 14.184], [10.423, 4.928, 20.92], [2.337, 8.451, 18.343], [7.831, 6.681, 22.005], [2.59, 10.18, 22.019], [9.307, 10.179, 20.621], [10.348, 8.604, 18.866], [5.322, 1.503, 18.778], [6.583, 3.179, 20.415], [1.276, 3.024, 18.287], [5.554, 4.8, 18.778], [7.894, 1.381, 18.024], [7.831, 3.178, 22.004], [3.738, 8.43, 22.434], [5.169, 4.933, 20.899], [8.534, 5.053, 15.779], [6.44, 6.477, 18.053], [1.335, 3.175, 20.436], [4.053, 3.182, 20.619], [8.788, 8.535, 15.602], [7.871, 1.443, 15.813], [6.772, 4.7, 14.929], [5.168, 8.434, 20.896], [5.17, 1.433, 20.898], [5.889, 8.363, 18.66], [1.294, 8.432, 22.395], [8.977, 4.928, 22.436], [7.875, 6.961, 16.663], [10.424, 8.431, 20.92], [0.422, 4.87, 18.688], [10.644, 1.49, 18.824], [6.62, 2.004, 14.313], [1.294, 1.432, 22.395], [8.98, 1.427, 22.437], [1.317, 2.615, 16.028], [9.308, 6.68, 20.626], [3.737, 4.932, 22.433], [8.879, 10.561, 14.47], [6.086, 10.438, 12.577], [5.798, 1.759, 11.6], [5.35, 7.142, 14.166], [10.563, 8.711, 14.095], [0.909, 3.813, 13.692], [10.266, 5.638, 14.845], [4.4, 3.388, 15.276], [8.152, 7.509, 12.008], [9.405, 4.04, 9.915]]}, "run_times": ["melt and quench of 2 cells with the learned potential PET-MAD, 64 runs (153 atoms): 2,078 to 5,791 s each on 4 vCPUs (AMD EPYC, Intel Xeon).", "r²SCAN relaxation, 127 runs (153 atoms): 92 to 796 s each on 16 vCPUs (AMD EPYC, Intel Xeon).", "HSE06 single point, 4 runs (153 atoms): 467 to 1,190 s each on 16 vCPUs (AMD EPYC, Intel Xeon)."]}